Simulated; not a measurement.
{"formula": "AgCuPdF6", "space_group": "P4_2nm", "property": "refractive index and optical absorption", "method": {"name": "r²SCAN by independent particles, moved to HSE06's gap, without excitons, local fields, phonons or spin–orbit coupling", "program": "dft", "known_error": "We have no test on magnets, and in our tests on 54 other crystals with direct gaps over 1.2 eV, it missed the refractive index measured below the gap by 3% on average."}, "notes": ["The onsets share the error of HSE06's gap. In our tests on 44 magnetic insulators of 3d metals, HSE06 missed the measured gap, mostly an edge of absorption, by 0.7 eV on average, and was usually too wide.", "Coordinates of k are in the reciprocal axes of the conventional cell.", "The remaining notes are on the crystal's structure and ground state.", "r²SCAN can choose the wrong magnetic order, or give one to a crystal that really has none."], "caution": "Some of these results are doubtful; see the notes after them.", "values": {"refractive_index_at_long_wavelengths": 4.63, "electronic_permittivity": 21.4, "refractive_index_at_589_nm": 1.4, "refractive_index_at_589_nm_by_polarisation": {"across c": 1.39, "along c": 1.49}, "birefringence_at_long_wavelengths": 1.852, "birefringence_at_589_nm": 0.102, "abbe_number": null, "onset_of_direct_absorption_at_1_per_μm_eV": 0.47, "onset_above_band_gap_eV": 0.32, "onset_of_direct_absorption_at_10_per_μm_eV": 0.49, "direct_absorption_at_589_nm_per_μm": 27, "efficiency_of_an_ideal_solar_cell_0.5_μm_thick_by_direct_absorption_percent": 0.5}, "structure": {"cell": {"a": 4.909, "c": 9.863}, "sites": [["Ag", "2a", 0, 0, 0], ["Cu", "2a", 0, 0, 0.3336], ["Pd", "2a", 0, 0, 0.6708], ["F", "4c", 0.1806, 0.1806, 0.4893], ["F", "4c", 0.1995, 0.1995, 0.1921], ["F", "4c", 0.2238, 0.2238, 0.8221]], "relaxed_in": "r²SCAN", "starting_structure": "a calculated one from the Alexandria database"}, "ground_state": {"method": "r²SCAN", "program": "dft", "energy_above_hull_meV_per_atom": 48, "magnetic_order": "ferrimagnetic"}, "notes_on_the_results": {"notes": ["Every transition is moved up by 0.26 eV, which makes the least direct gap 0.47 eV, as in HSE06. The band gap in HSE06 is 0.15 eV, and without phonons nothing is absorbed between the two.", "The transition across r²SCAN's least direct gap, at a point near k = (0.3, 0.3, 0.5), is weak: its Kane energy 2|p|²/m is 0.11 eV, as a mean over polarisations (0.16 across c and 0.00 along c). No transition at that point up to 3.0 eV higher has a mean Kane energy of 1 eV. But absorption is strong just above that gap, so the transition across the least direct gap doesn't describe the edge.", "The polarisations' onsets lie close together: their spread, from where one reaches 1 per μm to where all do, is 0.06 eV.", "Up to 7 eV, the mean ε₂, smoothed, has 5 peaks, of which the lowest in energy and the most prominent are 35 at 0.6 eV, 1.5 at 3.3 eV, 1.8 at 4.0 eV and 1.9 at 5.9 eV.", "Light of 589 nm lies above the direct gap, so the index there is the real part of a complex one, which we haven't tested and which can change fast with the wavelength. The mean index doesn't rise from 656 nm to 486, where it is 1.09 and 0.72, so it has no Abbe number.", "Sunlight (AM1.5G) offers 69.0 mA/cm² above the band gap of 0.15 eV, of which a film 500 nm thick on a mirror, with no reflection at its front, absorbs 66.8 by direct transitions. With only the radiative loss of a perfect absorber with that gap, a film's efficiency would be 0.5%. That is as uncertain as the absorption near the edge.", "The shift exceeds the gap that it corrects, so the strength of the absorption near the edge is uncertain. Where that absorption is strong, the index is uncertain too, even at long wavelengths. In a magnet one shift for all transitions is crude, and those within an ion's own shell, which colour many such crystals, are missing.", "The remaining notes are on the crystal's structure and ground state.", "Without a U, the gap in r²SCAN of a compound with moments on an open d shell can be several times too narrow."]}, "run_times": {"this_property": ["HSE06 single point with band energies, 2 runs (18 atoms, 75 k-points, spin-polarised): 2.2 min (bands at 8 k-points) and 5.4 min (bands at 5 k-points) on 16 vCPUs.", "PBEsol+U single point, 2 runs (18 atoms, 18 k-points, spin-polarised): 12 s each on 4 vCPUs (AMD EPYC).", "PBEsol+U search for the lowest filling of the orbitals (18 atoms, 18 k-points, spin-polarised, light settings): 51 s on 4 vCPUs (AMD EPYC).", "HSE06 single point with band energies (18 atoms, 75 k-points, bands at 8 k-points, spin-polarised): 13 min on 16 vCPUs (AMD EPYC).", "r²SCAN single point with independent-particle optics, 2 runs (18 atoms, 384 k-points, spin-polarised): 68 s (1 k-point for the optics, 31 empty bands) and 12 min (63 empty bands) on 16 vCPUs (AMD EPYC).", "Together these used 9.1 vCPU-hours."]}}